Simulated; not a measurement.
{"property": "capture of carriers at a defect's level", "host": "wurtzite AlN", "formula": "AlN", "space_group": "P6_3mc", "defect": "Ca on a site of Al next to a vacancy of N", "symbol": "Ca_Al–v_N", "level": "(+1/0)", "series": ["Capture at the levels of Ca_Al–v_N in wurtzite AlN", "Capture at the (+1/0) level of Ca_Al in wurtzite AlN, alone and with a neighbouring defect", "Capture at the (+1/0) level of v_N in wurtzite AlN, alone and with a neighbouring defect"], "method": "Every value is calculated by DFT, and not measured, in our plane-wave PAW DFT code. Each is under its method's name: the screened hybrid HSE06; DD-r²SCAN, which is r²SCAN with a share of 1/ε∞ = 0.236 of unscreened exact exchange; the middle-range hybrid HISS; or plain r²SCAN, whose gap is too narrow. The cell has 160 sites, on r²SCAN's lattice, with one mean-value k-point and smooth cutoffs centred on 480 eV (HSE06 and HISS) and 510 eV (DD-r²SCAN and r²SCAN). Each charge's start came from a search of many sites, shapes and spins in r²SCAN and HSE06, on an earlier build. HSE06 relaxed those starts. To find two states that a downhill path joins, one charge's structure is then given the other charge and relaxed. Each method relaxed both states at those spins, and followed each along the line through the minima, with closed shells kept unpolarised. Lower electronic states were searched for at both minima's structures, and not at the other points. The points take a looser SCF tolerance than the default, which moved a test's energy by under 0.2 meV. Where the carrier leaves its orbital on the defect, the difference of the two curves is extended as a straight line. Levels have Kumagai and Oba's correction (Phys. Rev. B 89, 195205), and count from that method's own band edges. The ions beyond the cell are added, as a second vibration that a point charge displaces, to the relaxation energies, Huang–Rhys factors, light, barriers and cross-sections. Cross-sections follow Alkauskas, Yan and Van de Walle (Phys. Rev. B 90, 075202), on each method's anharmonic curves. All take HSE06's electron–phonon coupling with the bands within 26 meV of the edge, uncorrected for the cell's charge, and a point charge's Sommerfeld factor at HSE06's harmonic mean mass. That analysis is by our own code. There is no spin–orbit coupling, dispersion term, vibrational entropy or narrowing of the gap by vibrations.", "lab_check": {"result": "This kind missed most of the marks that were set before it was compared with measurements. Only its levels passed. The figures are HSE06's, mostly for Si, Ge and GaN, and no gate oxide or silicon nitride was checked.", "levels": "Passed in HSE06 and DD-r²SCAN, and missed in the other two. 55 of 57 were found, and missed by 0.13 eV on average (10% of the gap), and by up to 0.67. DD-r²SCAN's missed by 0.13, HISS's by 0.18 and r²SCAN's by 0.28. Differences within a host missed by 0.14 eV, which is 90% of their mean size, though those over 0.2 eV had the right sign in 93% of pairs. The only three in oxides (Ga₂O₃ and ZnO) were all about 0.4 eV too shallow (34 to 71% of their depth). HSE06's gaps of GaN and AlN are 8% too narrow, and the other hybrids' 5 to 16% too wide. Oxides' gaps may be further off.", "relaxation_energies": "Missed. 20 were too large by 0.17 eV on average (53% of the measured mean), as an offset and not a factor, and the other hybrids' were larger still. In GaN about 0.07 eV of that comes from how the measured ones are defined. Changes within a host were good to 28%, and those over 0.1 eV had the right sign in 96% of pairs. Ten phonon energies were 37% too low, largely as they leave out the ions beyond the cell.", "light": "Missed. All 16 energies were too low, by 0.45 eV on average (17%; DD-r²SCAN's missed by 12% and HISS's by 11%) and by up to 1.3 in ZnO, though changes over 0.2 eV within a host all had the right sign. Ten widths in GaN were within 11% on average, but their order was unreliable.", "cross_sections": "Missed badly. 30 of 44 got a value. The 16 that release under three times their relaxation energy were off by a median factor of 10, and by up to 10⁵. The other 14 were off by a median factor of about 6,000, and by up to 10¹⁰ or more, nearly all too low, as were all 7 at attractive centres.", "barriers": "Missed. The cross-sections' own had a value for only 11, which missed by 0.02 eV on average, or as much as their size. Of the 16 classical barriers on the curves, 8 were under 0.1 eV, and the rest were 0.12 to 2.3 eV. So a high barrier or a small cross-section here doesn't show that the real capture is slow."}, "known_error": "A random sample, of 69 levels of 25 defects, was repeated in HSE06 in a cell about twice as large, at one k-point. In gaps over 2 eV the levels moved by 0.3% of the gap on average, the relaxation energies by 1.5% of their mean and the barriers by 5% of theirs. In narrower gaps those were 1.3%, 7% and 27%, the last mostly in a few cases. Cross-sections typically moved under twofold, but at worst by over 10⁵ (in Ge). By the later, fuller set of those repeats, about one in nine distances between the minima, and one in seven Huang–Rhys factors, moved by 10% or more. Searching 26 crossings in all coordinates changed their barriers by about 20% of their mean, and lowered 5 by over 0.1 eV. In a small cell, VASP's HSE06 repeated 172 sums of the two relaxation energies to 0.3% of their mean in the wider gaps, and to 0.5% in the narrower. In one more it ended in another electronic state, and was 55% higher. A barrier that rests on an extended curve is rough. Searching 61 defects again, with three times the random moves, found a lower state at 7 of their 183 stable charges (4%).", "definitions": "Q is the mass-weighted distance along the straight line from the higher charge's minimum (x = 0) to the lower's (x = 1). A charge's relaxation energy is its energy at the other's structure above its own minimum. Its phonon energy is from the cell's curvature along Q about that minimum, and its Huang–Rhys factor counts the phonons in its relaxation. A barrier on the curves is the least classical energy at which the two states meet, with the carrier at its band's edge. Tunnelling or a crossing off the line can make a real activation energy far lower, and a repulsive centre's field adds to it. Marcus's is (released − λ)²/4λ, for the mean relaxation energy λ, where the two are within twofold. A capture is inverted if it releases more than the final charge's relaxation energy. Light's energies are vertical ones, between the level and that band's edge. They're given where they lie in the gap and both charges keep the carrier on the defect, and don't show that it glows. A width is at half height, for a Gaussian. It takes one vibration along the line for all those in the cell, and so is narrower than they would give wherever soft and stiff ones both take part. A cross-section is for direct capture by many phonons alone, into one final structure, and is the coefficient over √(3kT/m), with the density-of-states mass. It leaves out capture through excited or hydrogen-like states, other vibrations, Auger capture and light, so a real one can be far larger. The carrier is taken to be in its band, though many oxides trap holes by themselves. A host's atom between the sites, with an empty site beside it, has sometimes just swung aside by about 1 Å, with its bonds whole. A small v is a vacancy.", "band_gap_eV": {"HSE06": 5.59, "DD-r²SCAN": 6.65, "HISS": 6.62, "r²SCAN": 4.91}, "level_above_valence_band_eV": {"HSE06": 1.73, "DD-r²SCAN": 2.33, "HISS": 2.27, "r²SCAN": 1.27}, "distance_between_the_minima_u½Å": {"HSE06": 3.42, "DD-r²SCAN": 3.48, "HISS": 3.46, "r²SCAN": 3.37}, "longest_move_of_an_atom_Å": {"HSE06": 0.52, "DD-r²SCAN": 0.54, "HISS": 0.54, "r²SCAN": 0.52}, "part_of_each_relaxation_energy_from_ions_beyond_the_cell_eV": 0.2, "states": [{"charge": 1, "net_spin_μB": 1, "structure_in_HSE06": "One Ca lies 0.30 Å from a 4-fold site of Al, with 4 N at 2.19 to 2.87 Å. A 4-fold site of N is empty, 1.61 Å from the Ca.", "relaxation_energy_eV": {"HSE06": 1.16, "DD-r²SCAN": 1.23, "HISS": 1.29, "r²SCAN": 1.09}, "phonon_energy_meV": {"HSE06": 26, "DD-r²SCAN": 27, "HISS": 28, "r²SCAN": 26}, "Huang_Rhys_factor": {"HSE06": 38.0, "DD-r²SCAN": 39.0, "HISS": 40.0, "r²SCAN": 37.0}}, {"charge": 0, "net_spin_μB": 0, "structure_in_HSE06": "One Ca lies on a 4-fold site of Al, with 4 N at 2.19 to 2.89 Å. A 4-fold site of N is empty, 1.73 Å from the Ca.", "relaxation_energy_eV": {"HSE06": 1.33, "DD-r²SCAN": 1.36, "HISS": 1.39, "r²SCAN": 1.3}, "phonon_energy_meV": {"HSE06": 35, "DD-r²SCAN": 35, "HISS": 35, "r²SCAN": 35}, "Huang_Rhys_factor": {"HSE06": 34.0, "DD-r²SCAN": 35.0, "HISS": 35.0, "r²SCAN": 33.0}}], "electron_capture": {"reaction": "Ca_Al–v_N(+1) + e⁻ → Ca_Al–v_N(0)", "centre": "attractive", "energy_released_eV": {"HSE06": 3.87, "DD-r²SCAN": 4.32, "HISS": 4.35, "r²SCAN": 3.63}, "barrier_on_the_curves_eV": {"HSE06": "over 2.5", "DD-r²SCAN": "over 2.5", "HISS": "over 2.5"}, "Marcus's_barrier_eV": {"HSE06": 1.38, "DD-r²SCAN": 1.76, "HISS": 1.69, "r²SCAN": 1.24}, "emitted_light_eV": {"HSE06": 2.54, "DD-r²SCAN": 2.95, "HISS": 2.96, "r²SCAN": 2.33}, "its_width_at_0_K_eV": {"HSE06": 0.51, "DD-r²SCAN": 0.5, "HISS": 0.51, "r²SCAN": 0.51}, "absorbed_light_that_frees_the_carrier_eV": {"HSE06": 5.03, "DD-r²SCAN": 5.54, "HISS": 5.64, "r²SCAN": 4.72}, "doubts_on_the_cross_section": "An attractive centre often captures much faster through its hydrogen-like states.", "direct_multiphonon_cross_section_at_300_K_cm²": {"HSE06": "under 1e-24", "DD-r²SCAN": "under 1e-24", "HISS": "under 1e-24", "r²SCAN": 1.5e-24}, "in_HSE06": {"coupling_eV_per_u½Å": 0.08, "coupling_taken_at": "Ca_Al–v_N(0)", "Sommerfeld_factor_at_300_K": 11.0}}, "hole_capture": {"reaction": "Ca_Al–v_N(0) + h⁺ → Ca_Al–v_N(+1)", "centre": "neutral", "energy_released_eV": {"HSE06": 1.73, "DD-r²SCAN": 2.33, "HISS": 2.27, "r²SCAN": 1.27}, "barrier_rests_on_an_extended_curve_in": "DD-r²SCAN and r²SCAN", "barrier_on_the_curves_eV": {"r²SCAN": 0.01}, "Marcus's_barrier_eV": {"HSE06": 0.05, "DD-r²SCAN": 0.21, "HISS": 0.16, "r²SCAN": 0.0}, "emitted_light_eV": {"HSE06": 0.57, "DD-r²SCAN": 1.1, "HISS": 0.98, "r²SCAN": 0.18}, "its_width_at_0_K_eV": {"DD-r²SCAN": 0.52, "HISS": 0.54}, "absorbed_light_that_frees_the_carrier_eV": {"HSE06": 3.05, "DD-r²SCAN": 3.69, "HISS": 3.66, "r²SCAN": 2.57}, "direct_multiphonon_cross_section_at_300_K_cm²": {"HSE06": 4.9e-16, "DD-r²SCAN": 3.5e-18, "HISS": 1.7e-17, "r²SCAN": 3.5e-15}, "its_range_among_the_hybrids_in_decades": 2.1, "in_HSE06": {"coupling_eV_per_u½Å": 0.012, "coupling_taken_at": "Ca_Al–v_N(+1)", "Sommerfeld_factor_at_300_K": 1.0, "coefficient_at_300_K_cm³_per_s": 4.6e-09, "cross_section_cm²": {"150 K": 4.7e-16, "450 K": 5.7e-16}, "its_activation_energy_near_300_K_eV": 0.01}}, "agreement_between_methods": {"the_level_lies": {"in the gap's lower half": "HSE06, DD-r²SCAN, HISS and r²SCAN"}, "the_lower_barrier_on_the_curves_is": {"the hole's": "HSE06, DD-r²SCAN, HISS and r²SCAN"}, "the_electron's_capture_is": {"inverted": "HSE06, DD-r²SCAN, HISS and r²SCAN"}, "the_hole's_capture_is": {"inverted": "HSE06, DD-r²SCAN, HISS and r²SCAN"}, "range_of_λ_among_the_hybrids_as_percent_of_its_mean": 7}, "atoms_in_HSE06": {"orbital_that_takes_the_carrier": "By Löwdin's projections at x = 0.4 and one k-point, which can make like atoms differ, it has 23% on Al2 (mostly p), 22% on Al1 (mostly p), 11% on Al3 (mostly p) and 7% on Ca1 (mostly s), and 3% on the half of the atoms that is furthest from the defect.", "bonds_and_near_distances_that_change_most_Å_from_+1_to_0": ["Al3–N8 2.309 → 2.954", "Al1–Al3 3.755 → 3.139", "Al2–Al3 3.752 → 3.138", "Al1–Al2 3.424 → 3.123", "Al4–N8 2.009 → 1.916", "N4–Al3 1.837 → 1.889", "Al1–N6 1.848 → 1.896", "Al2–N5 1.849 → 1.896", "N7–Al1 1.847 → 1.889"], "shortest_distances_between_a_vacancy's_neighbours_Å": ["Al–Ca 3.11 → 3.06 (3.11 in the perfect crystal)", "Al–Ca 3.13 → 3.07 (3.11 in the perfect crystal)", "Al–Ca 3.32 → 3.04 (3.07 in the perfect crystal)", "Al–Al 3.42 → 3.12 (3.11 in the perfect crystal)", "Al–Al 3.75 → 3.14 (3.07 in the perfect crystal)", "Al–Al 3.76 → 3.14 (3.07 in the perfect crystal)"], "columns": "atom | place at x = 0, in Å from the defect's middle | move to x = 1, in Å | moments at x = 0 and 1, in μB | Bader charges likewise", "nearest_atoms": ["Ca1 | -0.67 0.39 0.20 | -0.09 0.05 0.08 | 0.17 0.00 | 1.40 1.39", "Al1 | 2.43 0.57 0.46 | -0.13 -0.10 -0.09 | 0.20 0.00 | 2.10 1.86", "Al2 | 0.72 -2.40 0.45 | 0.02 0.16 -0.09 | 0.20 0.00 | 2.10 1.87", "N1 | -2.61 -0.50 -0.28 | -0.03 -0.01 0.00 | 0.00 0.00 | -2.38 -2.39", "N2 | -0.88 2.52 -0.28 | -0.01 0.03 0.00 | 0.00 0.00 | -2.38 -2.39", "N3 | -0.86 0.49 2.46 | -0.02 0.01 0.06 | 0.00 0.00 | -2.40 -2.40", "Al3 | 0.69 -0.40 -2.72 | 0.05 -0.03 0.52 | 0.06 0.00 | 2.43 2.10", "N4 | -0.90 0.52 -2.65 | 0.04 -0.02 0.05 | 0.01 0.00 | -2.48 -2.48", "N5 | 0.68 -2.18 2.29 | 0.00 0.01 -0.03 | 0.04 0.00 | -2.48 -2.48", "N6 | 2.23 0.50 2.29 | -0.01 -0.01 -0.03 | 0.04 0.00 | -2.48 -2.48", "N7 | 2.20 2.28 -0.21 | 0.00 -0.01 0.00 | 0.02 0.00 | -2.48 -2.48", "N8 | 0.66 -0.39 -5.03 | 0.01 -0.01 -0.12 | 0.00 0.00 | -2.50 -2.48", "Al4 | 0.67 -0.40 -7.04 | 0.00 0.00 -0.03 | 0.00 0.00 | 2.48 2.48"]}, "curves_in_HSE06": {"columns": "x | Q in u½Å | the cell's energy in eV above its own minimum, of Ca_Al–v_N(+1) | of Ca_Al–v_N(0). Brackets mark a point that the curve leaves out, as one charge's electrons are changing their state there or before it, and a dash one that wasn't obtained.", "points": ["-1.09 | -3.74 | 2.704 | 5.473", "-0.90 | -3.09 | 1.491 | 4.033", "-0.69 | -2.34 | 0.692 | 2.943", "-0.40 | -1.36 | 0.185 | 2.003", "0.00 | 0.00 | 0.000 | 1.128", "0.20 | 0.68 | 0.036 | 0.777", "0.40 | 1.37 | 0.142 | 0.474", "0.60 | 2.05 | 0.322 | 0.229", "0.80 | 2.73 | 0.590 | 0.062", "1.00 | 3.42 | 0.961 | 0.000", "1.31 | 4.47 | 1.753 | 0.176", "1.56 | 5.32 | (2.389) | 0.629", "1.81 | 6.17 | – | 1.427", "2.05 | 7.02 | – | 2.631"]}, "host_crystal": {"primitive_cell_Å": ["3.1071 0.0000 0.0000", "-1.5536 2.6908 0.0000", "0.0000 0.0000 4.9789"], "supercell_matrix": [[-4, 0, 0], [1, -2, 2], [2, 5, 0]], "nearest_image_Å": 12.4, "means_over_directions_in_r²SCAN": {"optical_permittivity": 4.24, "static_permittivity": 8.23, "mean_longitudinal_optical_phonon_meV": 113}, "masses_of_one_band_and_valley_in_HSE06": {"electron": {"density_of_states": 0.3, "harmonic_mean": 0.3}, "hole": {"density_of_states": 1.6, "harmonic_mean": 0.64}}}, "run_times": ["HSE06 relaxation and search for lower electronic states in our DFT code, 3 runs (159 atoms): 15 to 24 s each on one H100.", "HSE06 in our DFT code: both charges' relaxations, the points of both curves, and the searches for lower electronic states (159 atoms): 163 s on one H100.", "HSE06 relaxation of the perfect supercell, and band edges in the primitive cell, in our DFT code (160 atoms): 16 s on one H200.", "HSE06 electron–phonon couplings with the band edges in our DFT code (159 atoms): 74 s on one H100.", "DD-r²SCAN in our DFT code: both charges' relaxations, the points of both curves, and the searches for lower electronic states (159 atoms): 145 s on one H100.", "DD-r²SCAN relaxation of the perfect supercell, and band edges in the primitive cell, in our DFT code (160 atoms): 17 s on one H200.", "HISS in our DFT code: both charges' relaxations, the points of both curves, and the searches for lower electronic states (159 atoms): 237 s on one H100.", "HISS relaxation of the perfect supercell, and band edges in the primitive cell, in our DFT code (160 atoms): 34 s on one H200.", "r²SCAN in our DFT code: both charges' relaxations, the points of both curves, and the searches for lower electronic states (159 atoms): 457 s on 32 vCPUs (Intel Xeon 6975P-C).", "r²SCAN relaxation of the perfect supercell, and band edges in the primitive cell, in our DFT code (160 atoms): 12 s on one H200."]}